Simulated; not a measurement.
{"film": "amorphous In–Ga–Zn oxide (In:Ga:Zn = 2:2:1)", "defect": "one added H", "method": "Plane-wave PAW DFT in VASP 6.6.1, with the potentials In_d, Ga_d_GW, Zn, O and H, at 450 eV, in a periodic amorphous cell of about 72 metal atoms, made self-consistent at the one k-point (¼, ¼, ¼). Each run begins with a rough one in PBEsol, which in a charged cell gives a BRMIX warning, as it starts from neutral atoms. Every run is a single point at a structure that r²SCAN relaxed in our DFT code, in a cell that a learned potential had quenched. A defect's structure is a minimum from a search about one site. It needn't be the lowest there, nor its charge the stable one. The cell has one defect for about 100 O, and a uniform background cancels any charge. Its O are matched to the perfect film's by the least movement, which also names any vacant site, and a distance from the defect is from the nearest of that site and its H. The O K edge is the absorption of X-rays by one O's 1s electron, in the dipole approximation, as the mean of three polarisations. The cell is made self-consistent, without spin, with a whole 1s electron or half of one taken from that O and from the cell, in the meta-GGA r²SCAN or LAK. With that density held, the empty levels are found at four special k-points. A line's energy is its level, plus the cost in total energy of the whole hole in the same functional, plus one constant for each method, which puts crystalline ZnO's highest peak at 537.6 eV, the median of seven published spectra, which span 1.1 eV. Lines are Gaussians, 1 eV wide at half height, and there are no vibrations or excitations of a second electron. Everything is for 528 to 548 eV. The edge is where the cross-section first reaches 0.25 Mb, the mean energy is weighted by it, and a peak is a maximum that stands out by 3% of the highest. An initial-state shift is the depth of r²SCAN's 1s level with no hole, less the mean in the perfect cell. For that, the levels of the half of the atoms that lie furthest from the defect are aligned with the perfect cell's. The O is the hydroxyl's, or at a vacancy the one within 4 Å whose level the vacancy changes most, up or down. It's compared with the O at the same site of the perfect film. A film's spectrum would be the mean over all its O. The initial-state shifts aren't corrected for the charged defect's periodic images or background. In, Ga and Zn count as bonded to O within 2.65, 2.35 and 2.5 Å, and to H within 2.45, 2.2 and 2.25, and H to O within 1.3.", "film's_making": "The film is modelled by 8 cubic, periodic and stoichiometric cells of 168 atoms, with no surface and no hydrogen of their own. A learned potential cooled each from a melt, at 10 K/ps from 1,900 to 700 K, at no pressure. r²SCAN relaxed the cells to zero pressure, though a cube keeps a shear stress of about 1 GPa, and aged them: it put a vacancy (neutral, and +2) or a proton at each O, or a hydride beside each metal atom, relaxed, undid that and relaxed again, and kept any form that was over 0.04 eV lower with no O–O or metal–metal bond. A wider search can still find lower ones. A sputtered or ALD film isn't made so, and its structure may differ.", "known_errors": "At three sites in r²SCAN with a whole hole, a 3×3×3 mesh in place of the four k-points changed the cross-section by 1% on average, and moved the edge and peaks by at most 0.1 eV, though a faint peak can come or go. No larger cell was tried, and no second code has repeated a spectrum.", "lab_check": "Six measured peaks of crystalline β-Ga₂O₃, In₂O₃ and Mg(OH)₂ were compared with our nearest ones. On the scale that we had fixed beforehand, from the highest peaks of ZnO and MgO, r²SCAN's with a whole hole were 1.0 eV off on average, or 30% of the peaks' spacing, which misses our bar of 15%. That matched different peaks of MgO, so after seeing the spectra we set the scale here on ZnO alone. On it the miss is 0.5 eV (15%) with a whole hole in either functional, which is no fresh test. Half a hole does as well on the oxides, but gives no separate first peak in the hydroxide. The heights weren't checked, and we found no measured spectrum of a film like these or of a defect.", "series": "O K edges: added H atoms in amorphous In–Ga–Zn oxide (In:Ga:Zn = 2:2:1)", "cell": {"name": "cell 4, site 126", "atoms_with_no_defect": "In28 Ga28 Zn14 O98", "side_Å": 13.07, "film's_density_g/cm³": 5.88}, "charge": "+1", "hydrogen_is": "a hydroxyl", "atoms_within_4_Å_of_the_defect_or_described_below,_by_their_numbers_in_this_cell,_xyz_in_Å": "H 168: 0.00 0.00 0.00; O 141: -0.85 0.01 -0.49; O 75: 1.72 -0.48 1.13; Ga 55: -0.98 -1.76 -1.46; Zn 68: -1.34 1.90 -1.16; In 8: -2.43 -0.13 1.42; In 1: 2.16 -1.79 -0.40; O 156: -0.78 -0.09 2.81; O 83: -1.87 -2.27 0.46; In 13: 2.27 1.58 1.26; O 126: 0.45 -2.83 -1.01; Zn 56: 0.78 -1.38 2.71; O 113: 2.48 1.82 -0.81; O 166: -2.33 2.36 0.48; O 118: 0.65 2.89 1.58; O 120: -0.48 -1.08 -3.19; O 71: 2.63 -0.94 -2.17; Zn 69: -0.01 1.69 3.21; O 104: -0.23 3.01 -2.20; O 160: 0.78 -3.23 1.90; O 112: -3.84 -0.41 -0.11; Ga 39: -0.95 -3.57 1.34; O 151: -2.81 1.46 -2.42", "O": "atom 141", "is": "a hydroxyl's O", "neighbours_(and_how_many_O_each_metal_has)": "Ga at 2.02 Å (5 O), Zn at 2.07 Å (4 O), In at 2.48 Å (6 O); H at 0.979 Å", "from_the_defect_Å": 0.98, "in_the_perfect_film": "Ga at 1.87 Å (5 O), Zn at 1.94 Å (4 O), In at 2.19 Å (6 O)", "moved_from_there_Å": 0.18, "initial-state_shift_in_r²SCAN_eV": 1.11, "of_which_the_change_from_the_perfect_film_eV": 1.67, "absorption_in_the_perfect_film": {"cross-section_in_Mb_at_every_0.5_eV_from_528_eV": {"r²SCAN, whole hole": "0.00 0.00 0.00 0.00 0.01 0.03 0.10 0.24 0.44 0.64 0.75 0.74 0.77 0.83 0.82 0.79 0.75 0.67 0.66 0.68 0.71 0.77 0.80 0.71 0.62 0.57 0.50 0.45 0.41 0.36 0.32 0.33 0.33 0.31 0.30 0.31 0.32 0.30 0.31 0.32 0.34", "r²SCAN, half a hole": "0.00 0.00 0.00 0.01 0.03 0.07 0.16 0.29 0.45 0.58 0.65 0.70 0.77 0.84 0.88 0.89 0.84 0.77 0.79 0.82 0.84 0.91 0.93 0.91 0.89 0.78 0.69 0.61 0.51 0.44 0.44 0.43 0.39 0.36 0.37 0.38 0.35 0.35 0.35 0.36 0.38", "LAK, whole hole": "0.00 0.00 0.00 0.00 0.01 0.03 0.11 0.25 0.46 0.66 0.77 0.76 0.80 0.81 0.79 0.79 0.72 0.63 0.63 0.64 0.66 0.72 0.74 0.67 0.60 0.57 0.51 0.45 0.40 0.35 0.33 0.34 0.32 0.30 0.29 0.30 0.30 0.29 0.30 0.31 0.34"}, "peaks_in_eV_(and_Mb)": {"r²SCAN, whole hole": "534.6 (0.83), 538.9 (0.80)", "r²SCAN, half a hole": "535.3 (0.89), 538.8 (0.93)", "LAK, whole hole": "534.3 (0.81), 538.9 (0.75)"}, "edge_eV": {"r²SCAN, whole hole": 531.54, "r²SCAN, half a hole": 531.37, "LAK, whole hole": 531.49}, "mean_energy_eV": {"r²SCAN, whole hole": 538.34, "r²SCAN, half a hole": 538.6, "LAK, whole hole": 538.29}}, "absorption_with_the_defect": {"cross-section_in_Mb_at_every_0.5_eV_from_528_eV": {"r²SCAN, whole hole": "0.00 0.00 0.00 0.00 0.00 0.00 0.00 0.00 0.00 0.03 0.08 0.21 0.44 0.73 0.97 1.05 1.06 1.22 1.40 1.40 1.16 0.89 0.79 0.75 0.75 0.70 0.61 0.56 0.51 0.45 0.37 0.34 0.34 0.32 0.29 0.30 0.30 0.28 0.26 0.27 0.29", "r²SCAN, half a hole": "0.00 0.00 0.00 0.00 0.00 0.00 0.00 0.00 0.01 0.04 0.10 0.21 0.35 0.51 0.64 0.67 0.73 0.87 1.06 1.22 1.24 1.21 1.22 1.20 1.15 1.05 0.94 0.87 0.80 0.65 0.52 0.48 0.44 0.40 0.39 0.39 0.34 0.31 0.31 0.33 0.33", "LAK, whole hole": "0.00 0.00 0.00 0.00 0.00 0.00 0.00 0.00 0.01 0.03 0.09 0.20 0.42 0.72 1.03 1.11 1.08 1.22 1.40 1.40 1.12 0.83 0.72 0.69 0.68 0.66 0.60 0.55 0.50 0.45 0.39 0.35 0.34 0.33 0.31 0.31 0.30 0.28 0.25 0.25 0.28"}, "peaks_in_eV_(and_Mb)": {"r²SCAN, whole hole": "537.2 (1.43)", "r²SCAN, half a hole": "537.8 (1.25)", "LAK, whole hole": "537.2 (1.44)"}, "edge_eV": {"r²SCAN, whole hole": 533.61, "r²SCAN, half a hole": 533.64, "LAK, whole hole": 533.63}, "mean_energy_eV": {"r²SCAN, whole hole": 539.03, "r²SCAN, half a hole": 539.76, "LAK, whole hole": 538.99}}, "change_from_the_perfect_film_eV": {"edge": {"r²SCAN, whole hole": 2.07, "r²SCAN, half a hole": 2.28, "LAK, whole hole": 2.14}, "mean energy": {"r²SCAN, whole hole": 0.68, "r²SCAN, half a hole": 1.16, "LAK, whole hole": 0.71}}, "run_times": ["r²SCAN ground state, with core levels and field gradients, in VASP, 2 runs (168 to 169 atoms): 626 to 670 s each on 16 vCPUs (AMD EPYC).", "r²SCAN single point with a core hole, and its absorption at that density, in VASP, 2 runs (168 to 169 atoms): 1,894 to 2,880 s each on 16 vCPUs (AMD EPYC, Intel Xeon).", "r²SCAN single point with half a core hole, and its absorption at that density, in VASP, 2 runs (168 to 169 atoms): 2,193 to 2,575 s each on 16 vCPUs (AMD EPYC, Intel Xeon).", "LAK single point with a core hole, and its absorption at that density, in VASP, 2 runs (168 to 169 atoms): 2,078 to 2,325 s each on 16 vCPUs (Intel Xeon).", "LAK ground state, with core levels and field gradients, in VASP, 2 runs (168 to 169 atoms): 785 to 968 s each on 16 vCPUs (AMD EPYC)."]}